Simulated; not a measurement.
{"formula": "USbN", "space_group": "P4/nmm", "property": "relaxed structure and formation energy", "method": {"name": "r²SCAN", "program": "dft", "known_error": "On compounds of Pa to Cm in our tests, with or without rVV10, it missed over 50 measured formation enthalpies by 0.07 to 0.08 eV per atom and 147 volumes by 2.2% on average. Its competing phases and elements may have used any of our builds. Put on one zero, their energies agreed within 0.13 meV per atom in nine of ten, but about one magnetic run in fifty ended in another state."}, "notes": ["A learned potential took the relaxation's first steps, and DFT finished it. No distortion of lower symmetry was looked for, except any that an order of spins or orbitals brings, so the crystal may be unstable against one.", "The values with spin–orbit coupling rest on a further run, with no atom moved and the spins started along c. All the others leave it out. With Pa to Cm we haven't tested the coupling's effect on the formation energy against measurement, and it can differ much between functionals and between programs.", "The hull is built from a list of measured and predicted phases of these elements, in the same method. Most of those were relaxed by a learned potential and then loosely by DFT, which in a few left the potential's cell as it was.", "In our tests the cohesive energies of Th to Cm missed by up to 1 eV per atom.", "The states at the Fermi level are averaged over about 0.1 eV.", "The formation energy is relative to α-U, rhombohedral Sb and N₂ molecules.", "Our list of phases has no other structure of this formula, so none was compared.", "A partly filled 5f shell has several states in r²SCAN, and a calculation can end in one that is up to 0.1 eV per atom above the lowest, with another gap and another ranking of the magnetic orders. In our tests, r²SCAN's volumes for metals with moments on uranium ran from 4% too small to 7% too large. In our tests against measurement, r²SCAN bound U₂N₃ too strongly, by 0.12 to 0.15 eV per atom, though it had UN's formation energy right.", "The moments on uranium are the spins alone, without the orbital moment, which opposes the spin and is usually as large or larger. The real moments on uranium, and their order, may be quite different, and in many such metals they vanish.", "Uranium has no stable isotope, so this crystal is radioactive.", "DFT can miss strong correlation in the 5f bands of uranium, so the real states at the Fermi level may be quite different.", "r²SCAN can give a metal moments that are too large, or that the real one lacks, and can choose the wrong order."], "caution": "Some of these results are doubtful; see the notes after them.", "values": {"formation_energy_eV_per_atom": -1.176, "energy_above_hull_meV_per_atom": 65, "cohesive_energy_eV_per_atom": 5.44, "band_gap_eV": 0.0, "states_at_fermi_level_per_eV_per_atom": 0.74, "unenhanced_sommerfeld_coefficient_mJ_per_K2_per_mol_of_atoms": 1.74, "density_g_per_cm3": 10.59, "volume_Å3_per_atom": 19.53, "magnetic_order": "antiferromagnetic", "kind_of_order_is_decided_in_this_method": true, "net_moment_μB_per_formula_unit": 0.0, "formation_energy_with_spin_orbit_eV_per_atom": -1.222, "band_gap_with_spin_orbit_eV": 0.0, "states_at_fermi_level_with_spin_orbit_per_eV_per_atom": 1.05, "dimensions_of_bonding": 3, "is_polar": false, "nearest_neighbours_Å": {"U–N": 2.26, "Sb–Sb": 3.15}, "neighbours": {"U": "4 N at 2.26 Å, 5 Sb (4 at 3.38 and 1 at 3.42 Å) and 4 U at 3.58 Å", "Sb": "4 Sb at 3.15 Å and 5 U (4 at 3.38 and 1 at 3.42 Å)", "N": "4 U at 2.26 Å [NU₄ tetrahedron, angles 104 to 120°]"}, "lowest_mixture_of_other_formulas": [{"formula": "U2SbN2", "space_group": "I4/mmm", "share_of_atoms": 0.833, "formation_energy_eV_per_atom": -1.488, "structure_is_from": "the Materials Project"}, {"formula": "Sb", "share_of_atoms": 0.167}], "energy_above_that_mixture_meV_per_atom": 65}, "structure": {"origin_choice": 2, "cell": {"a": 3.923, "c": 7.615}, "sites": [["U", "2c", 0.25, 0.25, 0.1487], ["Sb", "2c", 0.25, 0.25, 0.5978], ["N", "2a", 0.75, 0.25, 0]], "relaxed_in": "r²SCAN", "before_relaxation": {"source": "a calculated one from the Alexandria database", "left_out_as_compressed": true, "compared_with": "the relaxed cell, which is over 3% larger"}}, "notes_on_the_results": {"notes": ["Through its 4 N, U shares edges with 4 U, and corners with 4 U (U–N–U 120°). That count leaves out Sb.", "Spin–orbit coupling's change in the states at the Fermi level is so large that it may come from a sharp peak in the density of states, and is then unreliable."]}, "run_times": {"relaxation_and_ground_state": ["The learned potential PET-OMat, first guess at the structure, which DFT may not use (6 atoms): 10 s on 4 vCPUs (AMD EPYC).", "r²SCAN single point, 4 runs: from 11 s (6 atoms, 72 k-points, spin-polarised) to 27 s (12 atoms, 196 k-points, spin-polarised, light settings) on 4 vCPUs (Intel Xeon), summing to 77 s.", "r²SCAN single point, 3 runs (12 atoms, spin-polarised): from 6 s (192 k-points, light settings) to 36 s (400 k-points) on 16 vCPUs, summing to 49 s.", "r²SCAN relaxation, 6 runs (spin-polarised): from 31 s (6 atoms, 810 k-points, 4 steps) to 2.4 min (12 atoms, 150 k-points, 8 steps) on 16 vCPUs, summing to 7.8 min.", "r²SCAN single point, 5 runs (spin-polarised): from 39 s (6 atoms, 384 k-points, light settings) to 1.7 min (6 atoms, 810 k-points) on 4 vCPUs (Intel Xeon), summing to 5.3 min.", "r²SCAN single point (12 atoms, 400 k-points, spin-polarised): 19 s on 16 vCPUs (AMD EPYC).", "r²SCAN single point with band energies (12 atoms, 400 k-points, bands at 111 k-points, spin-polarised): 21 s on 16 vCPUs (AMD EPYC).", "r²SCAN single point with density of states (12 atoms, 98 k-points, 784-point k-mesh for the density of states, spin-polarised): 12 s on 16 vCPUs (AMD EPYC).", "r²SCAN+SOC single point with density of states (12 atoms, 98 k-points, 784-point k-mesh for the density of states): 2.2 min on 16 vCPUs (AMD EPYC).", "Together these used 3.6 vCPU-hours."]}}